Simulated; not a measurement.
{"property": "adsorption energy", "adsorbate": "CO", "adsorbate_name": "carbon monoxide", "adsorbate_formula": "CO", "surface": "bare tetragonal SrTiO₃(001), SrO-ended", "series": ["Adsorption of CO on bare TiO₂ and SrTiO₃, changing the form and face"], "definition": "The energy of the slab with one adsorbate, less those of the relaxed clean slab and the free adsorbate, so that a negative one means binding. It has no zero-point, thermal or spin–orbit term.", "method": "Plane-wave PAW DFT, with a dipole correction and Gaussian smearing of 0.01 eV, extrapolated to none. r²SCAN+rVV10 relaxed the slabs at a cutoff of 570 eV with a shifted 2×2 mesh. rev-vdW-DF2, RPBE-D3, HSE06-D3 and ωB97M-V are self-consistent single points on those structures, at 510 eV (570 for ωB97M-V). D3 is the dftd3 library's, with zero damping for RPBE and Becke–Johnson damping for HSE06. The free adsorbate is in a box, at Γ. The DFT code's cutoffs are the middle of a smooth edge, and its single points have its search for lower electronic states. The slab's runs have no spin, and that with the adsorbate was tested for a magnetic state.", "slab": "The slab was cut from the bulk crystal, with 5 planes, of which the lowest 2 are held. Its back is bare and relaxed. Its cell has 24 Sr, 56 O and 16 Ti, and one adsorbate on one side, which is 0.83 per nm².", "search": "The learned potential PET-MAD with D3 proposed poses from 80 starts and 24 further moves. DFT took a few steps in 7 trials, and went on to relax 2. The search was for the whole molecule, and didn't look for its reactions, whose products may lie much lower. Starts were put in contact, so a barrier may lie between the gas and a structure here.", "known_errors": "Against 25 measured energies of small molecules on bare MgO, TiO₂ and ZnO, r²SCAN+rVV10 passed our check. It missed them by 0.12 eV on average (20% of their mean), always binding too strongly, and changes between like cases by 0.08 eV (23%). The other methods' errors in the energies were 9% in rev-vdW-DF2, 17% in RPBE-D3, 24% in HSE06-D3 and 19% in ωB97M-V. In 76 adsorptions of molecules on silicon and, less often, its oxide and nitride, mostly weak ones, the mean differences from our values corrected to CCSD(T) were 8% (0.05 eV) for r²SCAN+rVV10, 10% for rev-vdW-DF2, 12% for ωB97M-V, 15% for RPBE-D3 and 17% for HSE06-D3. In 70 random cases, two searches that were at least as thorough as this one differed by over 0.05 eV in five (by up to 1.2 eV, or about 50%), and in a sixth only one of them found a minimum with the molecule whole. So a lower structure is missed in a few per cent or more. In 25 cases, 1.3 to 2 times the area moved the energy by 0.02 eV on average (1%), and 0.19 at most. In 27 cases on nine crystalline faces, a slab half as thick again moved it by 0.01 eV on average (1%) and 0.08 at most, but on rutile TiO₂(110) the thickness moved it by up to 0.3 eV (12%).", "notes": ["This slab is the plain cut of the crystal's low-temperature form, and leaves out any reconstruction of the real face."], "adsorption_energy_eV": {"r²SCAN+rVV10": -1.18, "rev-vdW-DF2": -1.07, "RPBE-D3": -0.89, "HSE06-D3": -1.26, "ωB97M-V": -0.9}, "agreement": "The 5 functionals agree on the sign. They span 0.37 eV, or 31% of r²SCAN+rVV10's value.", "in_r²SCAN+rVV10": {"geometry": {"about": "A bond here is a distance within 0.4 Å of the sum of two covalent radii, or 0.3 Å with H.", "binding": "Its C is bonded to 1 O, 4 Sr and 1 Ti of the surface; its O is bonded to 2 Sr of the surface. Within the slab 1 Ti–O and 2 Sr–O bonds opened.", "bonds_to_the_surface": {"adsorbate C to surface O (which had bonds to 4 Sr and 1 Ti)": {"ang": [1.29], "bond_index_ICOBI": [1.41]}, "adsorbate O to surface Sr (which had bonds to 8 O)": {"ang": [2.55, 2.56], "bond_index_ICOBI": [0.1, 0.1]}, "adsorbate C to surface Ti (which had bonds to 6 O)": {"ang": [2.52], "bond_index_ICOBI": [0.33]}, "adsorbate C to surface Sr (which had bonds to 8 O)": {"ang": [2.93, 2.94, 2.94, 2.95], "bond_index_ICOBI": [0.06, 0.06, 0.05, 0.05]}}, "height_of_its_lowest_C_over_the_outermost_O_and_Sr_ang": 0.55, "its_most_changed_bonds_free_and_adsorbed_ang": {"C–O": [[1.126, 1.286]]}, "largest_move_in_the_slab_but_for_H_ang": {"O": 1.63}, "shortest_distance_to_its_periodic_images_ang": 10.27}, "parts_of_the_energy_eV": {"straining_the_slab": 2.98, "straining_the_adsorbate": 1.09, "joining_the_two_in_those_shapes": -5.25}, "rVV10's_term_within_the_whole_eV": -0.13, "bader_charges_e": {"net_on_the_adsorbate's_atoms": -0.22, "at_its_closest_bonds_before_and_after": {"surface O (which had bonds to 4 Sr and 1 Ti)": [-1.39, -1.33], "adsorbate O": [-1.21, -1.33], "surface Ti (which had bonds to 6 O)": [2.32, 2.27], "adsorbate C": [1.21, 1.11]}}, "dipole_of_the_free_adsorbate_debye": 0.18, "shift_of_the_vacuum_level_on_adsorption_eV": 0.82, "vibrations": {"about": "Harmonic and unscaled. The slab is fixed but for atoms bonded to the adsorbate (unless 6.5 or more times as heavy as their partner), so some modes are partly the slab's. The zero-point change is with all of it fixed. The adsorbed list has only modes with over 12% of their kinetic energy on the adsorbate. Modes against the surface are rough, and those under 100 cm⁻¹ aren't listed.", "free_per_cm": [2196], "adsorbed_per_cm": [1373, 1270, 754, 411, 299, 237, 222, 214, 198, 141], "change_of_zero_point_energy_on_adsorption_eV": 0.09}, "structure": {"about": "In Å, from the slab's nearest atom, with z along the outward normal.", "cell_ang": [[11.005, 0.0, 0.0], [0.0, 11.005, 0.0], [0.0, 0.0, 25.0]], "adsorbate": ["C -0.79 -0.78 -0.65", "O -1.57 -1.57 0.00"], "nearest_atoms_of_the_slab": ["O 0.00 0.00 0.00", "Ti -0.79 -0.78 -3.17", "Sr -0.85 -3.65 -1.30", "Sr -3.66 -0.85 -1.30", "Sr -0.72 2.08 -1.30", "Sr 2.09 -0.71 -1.29", "O 0.51 -2.20 -3.01", "O 0.63 0.53 -3.01", "O -2.21 -2.09 -3.01", "O -2.08 0.63 -3.02", "O -3.66 -3.67 -1.23"]}}, "orbital_levels_from_the_vacuum_eV": {"about": "A thin slab's edges differ from a thick crystal's, and may be those of either face. An empty level within 1.2 eV of the vacuum is left out.", "r²SCAN+rVV10": {"clean_slab_over_the_whole_zone": {"highest_filled": -4.12, "lowest_empty": -1.72}, "free_adsorbate": {"highest_filled": -9.43, "lowest_empty": -1.61}, "clean_slab_on_the_mesh": {"highest_filled": -4.13, "lowest_empty": -1.39}, "with_the_adsorbate_on_the_mesh": {"highest_filled": -3.92, "lowest_empty": -2.19, "shares_of_those_on_the_adsorbate": [0.54, 0.0]}}, "HSE06": {"clean_slab_over_the_whole_zone": {"highest_filled": -4.76, "lowest_empty": -1.23}, "free_adsorbate": {"highest_filled": -10.32}, "with_the_adsorbate_on_the_mesh": {"highest_filled": -4.53, "lowest_empty": -1.72, "shares_of_those_on_the_adsorbate": [0.54, 0.0]}}}, "runs_below": "They are those on the slab with its adsorbate, and any that ran out of memory. The references' had like inputs, and are left out with their warnings. The first steps were stopped after six on purpose, which the DFT code can call a failure.", "run_times": ["search for poses with the learned potential PET-MAD-S 1.6.0 and D3 (98 atoms): 767 s on 16 vCPUs (AMD EPYC).", "r²SCAN+rVV10 first steps from several poses in the DFT code, 2 runs (98 atoms): 430 to 802 s each on 8 vCPUs (AMD EPYC, Intel Xeon).", "r²SCAN+rVV10 relaxation (98 atoms): 256 s on 8 vCPUs (AMD EPYC).", "r²SCAN+rVV10 forces at displaced structures, for vibrations, in the DFT code (98 atoms): 1,807 s on 8 vCPUs (AMD EPYC).", "r²SCAN+rVV10 single point (98 atoms): 623 s on 16 vCPUs (Intel Xeon).", "rev-vdW-DF2 and RPBE single points (98 atoms): 89 s on 8 vCPUs (AMD EPYC).", "run in the DFT code that needed more memory, 2 runs: 1,055 to 1,593 s each on 8 vCPUs (Intel Xeon).", "HSE06 single point (98 atoms): 1,406 s on 16 vCPUs (Intel Xeon).", "ωB97M-V single point (98 atoms): 3,529 s on 16 vCPUs (AMD EPYC)."]}